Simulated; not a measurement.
{"film": "amorphous InGaZnO₄ of low density (5.24 g/cm³)", "defect": "one added H", "method": "Plane-wave PAW DFT in VASP 6.6.1, with the potentials In_d, Ga_d_GW, Zn, O and H, at 450 eV, in a periodic amorphous cell of about 72 metal atoms, made self-consistent at the one k-point (¼, ¼, ¼). Each run begins with a rough one in PBEsol, which in a charged cell gives a BRMIX warning, as it starts from neutral atoms. Every run is a single point at a structure that r²SCAN relaxed in our DFT code, in a cell that a learned potential had quenched. A defect's structure is a minimum from a search about one site. It needn't be the lowest there, nor its charge the stable one. The cell has one defect for about 100 O, and a uniform background cancels any charge. Its O are matched to the perfect film's by the least movement, which also names any vacant site, and a distance from the defect is from the nearest of that site and its H. r²SCAN and LAK are meta-GGAs, and HSE06 is a screened hybrid. A quadrupole coupling, as NMR sees it, is C_Q = eQV_zz/h, where V_zz is the largest principal value in size of the electric field gradient at the nucleus, with the atoms at rest and no spin. η is that tensor's asymmetry, from 0 to 1, and near 1 the sign of C_Q means little. Q is 2.85783 for ²H, −25.58 for ¹⁷O, 772 for ¹¹⁵In, 107 for ⁷¹Ga and 122 for ⁶⁷Zn, in mb (Pyykkö, Mol. Phys. 116, 1328, 2018), the last good to 8%. The cores are frozen, so their polarisation is left out. The atoms described are any H, any hydroxyl's O, the nearest metal to any H on metal and, where electrons are trapped, the nearby metal or pair of metals whose spheres gain most s electrons in r²SCAN. Beside an H, those must also match the metals that hold the electrons in our DFT code. If that leaves no O or no metal, the most changed one is added, which is that within 4 Å whose 1s level the defect moves most, up or down. In, Ga and Zn count as bonded to O within 2.65, 2.35 and 2.5 Å, and to H within 2.45, 2.2 and 2.25, and H to O within 1.3.", "film's_making": "The film is modelled by 8 cubic, periodic and stoichiometric cells of 168 atoms, with no surface and no hydrogen of their own. A learned potential cooled each from a melt, at 10 K/ps from 1,900 to 700 K, in a swollen box that it then released, which left it less dense, with wider voids. r²SCAN relaxed the cells to zero pressure, though a cube keeps a shear stress of about 1 GPa, and aged them: it put a vacancy (neutral, and +2) or a proton at each O, or a hydride beside each metal atom, relaxed, undid that and relaxed again, and kept any form that was over 0.04 eV lower with no O–O or metal–metal bond. A wider search can still find lower ones. A sputtered or ALD film isn't made so, and its structure may differ.", "known_errors": "Against PySCF's r²SCAN with all electrons in 11 small molecules, the gradients at In, Ga and Zn were on average 10 to 12% too small with the usual potentials, and 2 to 4% with semicore ones, which free the next s and p shells. With either they were about 4% too small at O, and 3% too large at H. In four cells of amorphous InGaZnO₄, semicore potentials raised In's by 10%, Ga's by 9% and Zn's by 4%. No value here is corrected for that. In five defects' cells with the usual potentials, a cutoff of 600 eV or four k-points moved an element's in r²SCAN by under 1% on average. No larger cell was tried, and no second code has repeated a film.", "lab_check": "Against seven measured couplings of Zn, Ga and O in crystalline oxides and hydroxides, r²SCAN's median miss was 20%, which misses our bar of 15%, LAK's 20% and HSE06's 18%. r²SCAN's were 20 to 26% too small at three Ga, 43% at the one Zn, and up to 17% too large at three O. With semicore potentials, which we tried afterwards, its median miss was 18%. We found none at In or H, or in a film.", "series": "Quadrupole couplings: added H atoms in amorphous InGaZnO₄ of low density (5.24 g/cm³)", "cell": {"name": "cell 3, site 140, from a later search", "atoms_with_no_defect": "In24 Ga24 Zn24 O96", "side_Å": 13.47, "film's_density_g/cm³": 5.24}, "charge": "+1", "hydrogen_is": "a hydroxyl", "atoms_within_4_Å_of_the_defect_or_described_below,_by_their_numbers_in_this_cell,_xyz_in_Å": "H 168: 0.00 0.00 0.00; O 93: 0.57 -0.29 -0.73; O 132: -1.26 1.45 0.95; Zn 70: 0.70 -2.16 -1.10; In 3: 1.61 1.35 -1.62; O 138: 1.33 0.63 2.45; O 117: -0.67 -2.10 1.83; Zn 57: -0.21 1.66 2.51; Zn 53: -2.76 0.37 1.32; O 101: 2.05 2.52 -0.01; Ga 34: -1.90 -2.78 0.56; O 141: -3.11 -1.43 0.41; O 140: -0.88 -3.38 -0.81; O 109: 0.24 2.07 -3.05; O 111: 2.71 -0.26 -2.55; Zn 51: 1.12 -2.87 2.17; In 23: 2.94 1.67 1.72; In 12: -1.56 3.43 0.50; O 159: 1.57 -3.48 0.27", "about_this_form": ["The film doesn't go back once this defect is undone, so its changes include a lasting rearrangement."], "nuclei": [{"nucleus": "²H of atom 168", "is": "a hydroxyl's H", "neighbours_(and_how_many_O_each_metal_has)": "nearest O at 0.972 and 2.15 Å; its O has Zn at 1.90 Å (4 O), In at 2.14 Å (5 O)", "C_Q_MHz": {"r²SCAN": 0.277, "LAK": 0.277, "HSE06": 0.278}, "η": {"r²SCAN": 0.09, "LAK": 0.09, "HSE06": 0.09}}, {"nucleus": "¹⁷O of atom 93", "is": "a hydroxyl's O", "neighbours_(and_how_many_O_each_metal_has)": "Zn at 1.90 Å (4 O), In at 2.14 Å (5 O); H at 0.972 Å", "from_the_defect_Å": 0.97, "in_the_perfect_film": "Zn at 1.86 Å (4 O), Zn at 1.91 Å (4 O), In at 2.11 Å (5 O)", "moved_from_there_Å": 0.54, "in_the_perfect_film_in_r²SCAN": {"C_Q_MHz": 3.57, "η": 0.67}, "C_Q_MHz": {"r²SCAN": 7.23, "LAK": 6.88, "HSE06": 7.41}, "η": {"r²SCAN": 0.69, "LAK": 0.79, "HSE06": 0.67}}, {"nucleus": "⁶⁷Zn of atom 57", "is": "the most changed metal within 4 Å", "neighbours": "O at 1.84, 1.90, 2.04 and 2.16 Å; nearest metal In at 3.00 Å", "from_the_defect_Å": 3.02, "in_the_perfect_film": "O at 1.89, 1.89, 1.91 and 2.17 Å; nearest metal Zn at 3.14 Å", "moved_from_there_Å": 2.24, "in_the_perfect_film_in_r²SCAN": {"C_Q_MHz": 29.7, "η": 0.08}, "C_Q_MHz": {"r²SCAN": 34.8, "LAK": 35.2, "HSE06": 35.4}, "η": {"r²SCAN": 0.59, "LAK": 0.58, "HSE06": 0.61}}], "other_atoms_within_4_Å": {"columns": "the atom (and its neighbours), its distance from the defect in Å, C_Q in MHz in the perfect film in r²SCAN, the same here in r²SCAN, LAK and HSE06, and η here in r²SCAN", "rows": ["O 132 (InZn2) 2.15 5.13 -2.41 -2.19 -2.59 0.99", "Zn 70 (4 O) 2.52 25.7 19.2 19.5 19.9 0.82", "In 3 (5 O) 2.65 213 -196 -195 -209 0.48", "O 138 (In2Zn) 2.86 3.99 3.92 3.56 4.15 0.04", "O 117 (Ga2Zn, was Ga2Zn2) 2.87 2.23 5.00 4.63 5.17 0.33", "Zn 53 (4 O) 3.09 29.7 25.1 25.4 25.5 0.53", "O 101 (In2Zn, was In3Zn) 3.25 2.66 4.24 3.92 4.51 0.82", "Ga 34 (4 O) 3.41 -18.3 -13.1 -13.1 -13.7 0.60", "O 141 (Ga2Zn) 3.45 -5.70 -5.05 -4.62 -5.30 0.92", "O 140 (Ga2Zn) 3.59 3.98 3.52 3.31 3.59 0.63", "O 109 (In3) 3.69 5.79 6.07 5.43 6.41 0.12", "O 111 (In2Zn2) 3.73 1.84 2.04 1.90 2.17 0.38", "Zn 51 (4 O) 3.77 13.3 -18.0 -18.2 -18.6 0.61", "In 23 (6 O) 3.79 -113 -108 -106 -114 0.78", "In 12 (4 O, was 5 O) 3.81 357 325 320 345 0.59", "O 159 (InGaZn2) 3.83 1.56 -1.16 -1.11 -1.25 0.34"]}, "run_times": ["r²SCAN ground state, with core levels and field gradients, in VASP, 2 runs (168 to 169 atoms): 595 to 925 s each on 16 vCPUs (Intel Xeon).", "LAK ground state, with core levels and field gradients, in VASP (169 atoms): 841 s on 16 vCPUs (Intel Xeon).", "HSE06 ground state, with core levels and field gradients, in VASP (169 atoms): 2,900 s on 16 vCPUs (Intel Xeon)."]}